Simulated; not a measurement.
{"formula": "Sc2Co3Cu", "space_group": "R-3m", "property": "orbital make-up of the electronic states", "method": {"name": "r²SCAN, with Löwdin's projections of the states", "program": "our DFT code", "known_error": "In our tests on 61 crystals, our DFT code and VASP agreed within 0.05 eV on a centre and 1 point on a share nine times in ten, but another choice of orbitals often changes a share by 10 to 60% of itself, and typically moves a centre by 0.1 eV, or by 0.3 for an early metal's d and 0.7 for a metal's p."}, "notes": ["Our DFT code projects the states on free atoms' orbitals, made orthogonal by Löwdin's method, and our own script averages over energy, so counts and shares are approximate.", "A shell's centre is the mean energy of the middle 80% of its filled states, over all its element's atoms, and its marks are the means around their 10% and 90% points. Its count includes its share of the bonds, so a formally empty shell has one too.", "Energies are from the Fermi level, and states are counted down to −12 eV, or −17 for Sc 3d. A shell may have gaps between its marks, so its centre is a mean and needn't be a level. Weight in a distant band can pull a mark far out, and the centre too.", "Densities of states are of both spins, and are converged to about 5%, except beside narrow peaks and in dips. Those at the Fermi level are averaged over about 0.1 eV, so beside a steep edge they take in its tail.", "The rest of the states lies in shells that aren't named, such as most elements' outer s, or in no orbital, as between the atoms. Most metals' empty p shells aren't projected on, so their neighbours' counts and shares take in part of that weight.", "The d shell of Sc is wide enough to take in part of the neighbours' states, so its weight in the filled states and at the Fermi level can be too high.", "The remaining notes are on the crystal's structure and ground state.", "r²SCAN can give a metal moments that are too large, or that the real one lacks, and can choose the wrong order."], "values": {"filled_shells": {"Sc 3d": {"electrons_per_atom": 2.0, "centre_eV": -2.24, "lower_mark_eV": -4.6, "upper_mark_eV": -0.4}, "Co 3d": {"electrons_per_atom": 7.8, "centre_eV": -2.55, "lower_mark_eV": -4.2, "upper_mark_eV": -1.1}, "Cu 3d": {"electrons_per_atom": 9.7, "centre_eV": -3.64, "lower_mark_eV": -4.4, "upper_mark_eV": -2.2}}, "states_at_the_fermi_level_per_eV_per_atom": 0.54, "mean_states_per_eV_per_atom_in_ranges_from_the_fermi_level": {"−1.5 to 0 eV": 0.77, "−0.3 to 0 eV": 0.48, "0 to 0.3 eV": 0.64, "0 to 1.5 eV": 1.18}, "shares_at_the_fermi_level_percent": {"Co 3d": 37, "Sc 3d": 36, "Cu 3d": 3, "the rest": 24}, "states_at_the_fermi_level_per_eV_per_atom_of_its_element": {"Sc 3d": 0.58, "Co 3d": 0.4, "Cu 3d": 0.1}}, "structure": {"cell": {"a": 4.828, "c": 12.523}, "sites": [["Sc", "6c", 0, 0, 0.3817], ["Co", "9d", 0.5, 0, 0.5], ["Cu", "3a", 0, 0, 0]], "relaxed_in": "r²SCAN", "starting_structure": "a calculated one, made by putting other elements into a structure from the Materials Project or the Crystallography Open Database and relaxing it with the learned potential PET-OMat"}, "ground_state": {"method": "r²SCAN", "program": "our DFT code", "energy_above_hull_meV_per_atom": 0, "magnetic_order": "ferromagnetic"}, "notes_on_the_results": {"notes": ["Within 1.5 eV of the Fermi level the density of states, per eV and atom and averaged over about 0.1 eV, is highest (2.16) at +1.30 eV. Within 1.5 eV of the Fermi level it is lowest (0.41) at −0.35 eV."]}, "run_times": {"this_property": ["Our DFT code, r²SCAN single point with density of states (6 atoms, 9×9×9 k-mesh, 17×17×17 k-mesh for the density of states, spin-polarised): 31 s on 16 vCPUs (AMD EPYC)."]}}